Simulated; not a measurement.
{"film": "amorphous In–Zn oxide (In:Zn = 1:2)", "defect": "an oxygen vacancy", "method": "Plane-wave PAW DFT in VASP 6.6.1, with the potentials In_d, Ga_d_GW, Zn, O and H, at 450 eV, in a periodic amorphous cell of about 72 metal atoms, made self-consistent at the one k-point (¼, ¼, ¼). Each run begins with a rough one in PBEsol, which in a charged cell gives a BRMIX warning, as it starts from neutral atoms. Every run is a single point at a structure that r²SCAN relaxed in our DFT code, in a cell that a learned potential had quenched. A defect's structure is a minimum from a search about one site. It needn't be the lowest there, nor its charge the stable one. The cell has one defect for about 100 O, and a uniform background cancels any charge. Its O are matched to the perfect film's by the least movement, which also names any vacant site, and a distance from the defect is from the nearest of that site and its H. r²SCAN and LAK are meta-GGAs, and HSE06 is a screened hybrid. A shift is a core electron's binding energy, as XPS sees it, less its element's mean in the perfect cell. An initial-state shift has no hole, and is that of the depth of r²SCAN's 1s level, for the metals too. A shift with the hole comes from the cost in total energy of taking an electron from one atom's O 1s, In 3d, Ga 2p or Zn 2p shell and out of the cell, while the valence electrons relax, without spin, and the atoms and the other core electrons are held. That cost less the 1s level's depth is set against its mean over eight O, or two atoms of that metal, drawn at random from the perfect cell, and the difference is added to the initial-state shift. A defect's cell is aligned with the perfect one on the levels of the half of the atoms that lie furthest from the defect. The atoms described are any hydroxyl's O, the nearest metal to any H on metal and, where electrons are trapped, the nearby metal or pair of metals whose spheres gain most s electrons in r²SCAN. Beside an H, those must also match the metals that hold the electrons in our DFT code. If that leaves no O or no metal, the most changed one is added, which is that within 4 Å whose 1s level the defect moves most, up or down. In, Ga and Zn count as bonded to O within 2.65, 2.35 and 2.5 Å, and to H within 2.45, 2.2 and 2.25, and H to O within 1.3.", "film's_making": "The film is modelled by 7 cubic, periodic and stoichiometric cells of 156 atoms, with no surface and no hydrogen of their own. A learned potential cooled each from a melt, at 10 K/ps from 1,900 to 700 K, at no pressure. 1 more of this film's cells was dropped for beginning to crystallise. r²SCAN relaxed the cells to zero pressure, though a cube keeps a shear stress of about 1 GPa, and aged them: it put a vacancy (neutral, and +2) or a proton at each O, or a hydride beside each metal atom, relaxed, undid that and relaxed again, and kept any form that was over 0.04 eV lower with no O–O or metal–metal bond. A wider search can still find lower ones. A sputtered or ALD film isn't made so, and its structure may differ.", "known_errors": "An initial-state shift can have the wrong sign beside a defect: in our first 450 or so defects, r²SCAN's hole added 0.4 to 1.0 eV at a hydroxyl, and took 0.3 to 1.0 eV from a metal with trapped electrons, 0.2 ± 0.1 from a hydride's metal and 0.1 ± 0.2 from an O beside a vacancy. Beside a charged defect that was alone, with no free carriers, the shifts would be roughly 0.2 eV higher for each positive charge and lower for each negative one, which can be 100% of them, and that isn't added. The few drawn atoms leave the zero of the shifts with a hole unsure by about 0.04 eV, or 8% of a shift of 0.5 eV. In five defects' cells, a cutoff of 600 eV or four k-points moved r²SCAN's shifts by at most 0.01 eV, or 2% of their mean size. Between gases, such shifts were within about 5% of those of PySCF with all electrons, though each metal had only two or three gases. No larger cell was tried, and no second code has repeated a film.", "lab_check": "Against hydroxyls' measured O 1s shifts in eight crystalline hydroxides and oxyhydroxides, r²SCAN's were 14% (0.16 eV) off on average, mostly too small, which passes our bar of 25%. LAK's and HSE06's were 12% off. In amorphous InGaZnO₄, ZnGa₂O₄ and ZnAl₂O₄, seven separations of O 1s from a metal's line, less the same in that metal's own oxide, were 92% (0.23 eV) off in r²SCAN, which misses that bar, though the sources themselves scatter by 0.1 to 0.3 eV. The shifts of metal–metal bonds in GaSe and InSe had the right sign and were 33% too small, but are too few for a test. No shift at a vacancy or a hydride was checked.", "series": "XPS shifts: oxygen vacancies in amorphous In–Zn oxide (In:Zn = 1:2)", "cell": {"name": "cell 6, site 146", "atoms_with_no_defect": "In24 Zn48 O84", "side_Å": 12.61, "film's_density_g/cm³": 6.17}, "charge": "0", "metals_about_the_vacant_site_in_the_perfect_film": "In2Zn2", "atoms_within_4_Å_of_the_defect_or_described_below,_by_their_numbers_in_this_cell,_xyz_in_Å": "the vacant site: 0.00 0.00 0.00; In 19: 1.23 1.15 -0.67; Zn 60: -1.11 0.34 -1.40; Zn 31: 0.71 -2.13 1.19; O 128: -2.49 0.95 -0.08; In 4: -2.10 -0.13 1.69; O 143: 1.50 2.27 1.14; O 92: -1.26 -2.02 1.77; O 136: 1.75 -0.91 2.32; O 115: -1.56 -1.46 -2.17; Zn 71: 0.24 -2.17 -2.15; O 103: 0.28 -3.06 -0.42; O 111: -0.89 0.88 3.07; O 75: 3.28 0.68 -0.03; In 14: 1.28 1.00 2.97; O 86: 1.89 1.38 -2.69; Zn 55: 3.39 -0.76 1.20; O 81: -1.44 0.99 -3.24; O 93: -0.41 3.66 -0.29; O 138: 2.20 -1.88 -2.42", "about_this_form": ["In r²SCAN this form's highest filled level lies 0.3 to 0.7 eV under the conduction edge. "], "atoms": [{"line": "O 1s of atom 128", "is": "the most changed O within 4 Å", "neighbours_(and_how_many_O_each_metal_has)": "Zn at 2.00 Å (3 O), Zn at 2.02 Å (4 O), In at 2.11 Å (4 O), In at 2.31 Å (6 O)", "from_the_defect_Å": 2.66, "in_the_perfect_film": "Zn at 1.97 Å (4 O), Zn at 1.99 Å (4 O), In at 2.11 Å (5 O), In at 2.23 Å (6 O)", "moved_from_there_Å": 0.16, "initial-state_shift_in_r²SCAN_eV": 0.62, "of_which_the_change_from_the_perfect_film_eV": 0.3, "shift_with_the_hole_eV": {"r²SCAN": 0.42, "LAK": 0.41, "HSE06": 0.44}}, {"line": "In 3d of atom 19", "is": "a metal with a share of the trapped electrons", "neighbours": "O at 2.14, 2.15 and 2.20 Å; nearest metal Zn at 2.58 Å", "from_the_defect_Å": 1.81, "in_the_perfect_film": "O at 2.10, 2.10, 2.12, 2.16 and 2.26 Å; nearest metal Zn at 2.99 Å", "moved_from_there_Å": 0.5, "s_electrons_gained_in_r²SCAN": 0.18, "initial-state_shift_in_r²SCAN_eV": 0.28, "of_which_the_change_from_the_perfect_film_eV": 0.4, "shift_with_the_hole_eV": {"r²SCAN": -0.25, "LAK": -0.27, "HSE06": -0.29}}, {"line": "Zn 2p of atom 60", "is": "a metal with a share of the trapped electrons", "neighbours": "O at 1.98, 2.00 and 2.01 Å; nearest metal In at 2.58 Å", "from_the_defect_Å": 1.82, "in_the_perfect_film": "O at 1.94, 1.95, 1.99 and 2.02 Å; nearest metal Zn at 2.94 Å", "moved_from_there_Å": 0.19, "s_electrons_gained_in_r²SCAN": 0.05, "initial-state_shift_in_r²SCAN_eV": 0.74, "of_which_the_change_from_the_perfect_film_eV": 0.63, "shift_with_the_hole_eV": {"r²SCAN": 0.12, "LAK": 0.05, "HSE06": 0.09}}], "other_atoms_within_4_Å": {"columns": "the atom (and its neighbours), its distance from the defect in Å, its initial-state shift in r²SCAN, and the change in that from the perfect film, in eV", "rows": ["Zn 31 (5 O, was 4 O) 2.55 0.09 0.31", "In 4 (4 O, was 5 O) 2.70 0.33 0.19", "O 143 (In3Zn) 2.95 -0.11 -0.10", "O 92 (InZn3) 2.96 0.11 0.28", "O 136 (InZn3) 3.04 0.16 0.18", "O 115 (Zn4) 3.05 0.32 0.07", "Zn 71 (4 O) 3.06 0.12 0.12", "O 103 (InZn3) 3.11 -0.16 0.18", "O 111 (In3) 3.32 -0.15 0.01", "O 75 (InZn3) 3.35 0.11 0.05", "In 14 (6 O) 3.39 -0.42 -0.15", "O 86 (InZn2) 3.57 -0.24 -0.23", "Zn 55 (4 O) 3.68 0.01 0.02", "O 81 (InZn3) 3.69 -0.06 -0.07", "O 93 (In3) 3.70 -0.49 -0.01", "O 138 (InZn3) 3.77 0.29 0.04"]}, "initial-state_shifts_in_r²SCAN_of_the_cell's_83_O": {"mean_change_from_the_perfect_film_of_the_12_within_4_Å_eV": 0.06, "greatest_eV": {"here": 0.63, "at_the_same_sites_in_the_perfect_film": 0.61}, "number_over_+0.8_eV": {"here": 0, "at_the_same_sites_in_the_perfect_film": 0}}, "mean_seconds_for_one_hole_on_16_vCPUs,_with_the_last_two_starting_from_r²SCAN's_orbitals": {"the start in PBEsol": 207, "r²SCAN": 354, "LAK": 379, "HSE06": 1893}, "run_times": ["r²SCAN ground state, with core levels and field gradients, in VASP, 2 runs (155 to 156 atoms): 397 to 521 s each on 16 vCPUs (AMD EPYC).", "single points with a core hole in r²SCAN, then LAK, then HSE06, in VASP, 3 runs (155 atoms): 1,973 to 3,525 s each on 16 vCPUs (AMD EPYC, Intel Xeon).", "LAK ground state, with core levels and field gradients, in VASP (155 atoms): 522 s on 16 vCPUs (Intel Xeon).", "HSE06 ground state, with core levels and field gradients, in VASP (155 atoms): 1,742 s on 16 vCPUs (Intel Xeon)."]}